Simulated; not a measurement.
{"formula": "ZrCo2Ge2", "space_group": "I4/mmm", "property": "magnetic ground state among collinear orders", "method": {"name": "r²SCAN", "program": "dft", "known_error": "On metals of V to Ni other than oxides and halides in our tests, it told rightly whether a magnet has a net moment or is an antiferromagnet in 82 of 96, made strong magnets' net moments 14% too large on average, and gave moments to 13 of 22 that have no magnetic order. Its competing phases and elements may have used any of our builds. Put on one zero, their energies agreed within 0.13 meV per atom in nine of ten, but about one magnetic run in fifty ended in another state."}, "notes": ["The moments are spins alone, and a site's is that within a sphere whose radius is about 0.4 of its atom's shortest bond.", "r²SCAN puts the magnetic metals Cr, Fe and Co too low in energy beside many of their compounds, so one that has been made can seem unstable, most of all where that element is among its competing phases.", "Plain r²SCAN's moments in the antiferromagnetic metals that we tested were about right where the measured ones are large, but 1 to 2 μB too high where those are about 2 μB or less. Plain r²SCAN also gives moments, small or large, to many metals that have no magnetic order."], "caution": "Some of these results are doubtful; see the notes after them.", "structure": {"cell": {"a": 3.853, "c": 9.811}, "sites": [["Zr", "2a", 0, 0, 0], ["Co", "4d", 0, 0.5, 0.25], ["Ge", "4e", 0, 0, 0.3758]], "relaxed_in": "r²SCAN", "starting_structure": "a calculated one from the Open Quantum Materials Database"}, "values": {"magnetic_order": "antiferromagnetic", "kind_of_order_is_decided_in_this_method": false, "net_moment_μB_per_formula_unit": 0.0, "site_moments_μB": {"Co": [0.8, -0.8]}, "list_of_orders": [{"order": "the ground state's order (spins opposed in half of the Co–Co pairs at 2.72 Å and none at 4.91 Å)", "energy_meV_per_magnetic_atom": -3.2}, {"order": "spins opposed in half of the Co–Co pairs at 2.72 Å and all at 4.91 Å", "energy_meV_per_magnetic_atom": -2.7}, {"order": "parallel spins", "energy_meV_per_magnetic_atom": 0}, {"order": "spins opposed in none of the Co–Co pairs at 2.72 Å and all at 4.91 Å (0.6 μB on Co)", "energy_meV_per_magnetic_atom": 13.4}, {"order": "spins opposed in all of the Co–Co pairs at 2.72 Å and none at 4.91 Å (0.5 μB on Co)", "energy_meV_per_magnetic_atom": 16.0}]}, "ground_state": {"method": "r²SCAN", "program": "dft", "energy_above_hull_meV_per_atom": 47}, "notes_on_the_results": {"notes": ["By their coarse meshes of k-points, the list's energies can be several meV off.", "The magnetic order is undecided, since the lowest states are too close to rank with confidence. One of them has a net moment of 1.5 μB per formula unit, and the values are for another. Spins are opposed in half of the Co–Co pairs at 2.72 Å and in all at 3.85 Å. The spins form alternating (110) layers, 2.7 Å apart.", "This is the lowest state found from 16 collinear starts. The list's distances and energies, per Co, are from rougher runs with fewer k-points, on one structure close to the final one. With the two compared states relaxed and with the full k-points, this state lies 3.7 meV per Co below parallel spins.", "In its magnetic order, a distortion strains the crystal by up to 1.2%, which is averaged out in the structure that is given."]}}